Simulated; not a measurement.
{"formula": "Sr(NO3)2", "space_group": "Pa-3", "property": "Seebeck coefficient against doping and temperature", "of": {"carriers": "electrons"}, "method": {"name": "Boltzmann equation at a constant relaxation time, on r²SCAN's bands with spin–orbit coupling", "program": "The DFT code and BoltzTraP2 26.3.1", "known_error": "In our only tests with gaps over 1 eV in r²SCAN, on three oxides and TiCoSb, whose gaps reach 2.2 eV, it fell short of all 14 measured coefficients, typically by a third."}, "notes": ["BoltzTraP2 interpolated the bands from 11 k-points that symmetry leaves distinct, and misses further points near the edges by about 3 meV.", "Each mass is that of one parabolic band with as many electrons and the same conductivity or Seebeck coefficient.", "While one sign of carrier conducts, the coefficient depends on how the relaxation time changes with energy, and not on its length. The second set of values has scattering in proportion to the density of states, which in doped crystals missed measurements by more, nearly always falling short, and sometimes had the wrong sign.", "Doping only moves the Fermi level in the static crystal's bands, which is crude at 10²¹ per cm³. Phonon drag and polarons are left out, and whether the crystal can be so doped or so heated isn't calculated.", "The remaining notes are on the crystal's structure and ground state.", "The gap in r²SCAN is typically 20 to 30% too narrow, by our tests."], "caution": "Some of these results are doubtful; see the notes after them.", "structure": {"cell": {"a": 7.767}, "sites": [["Sr", "4a", 0, 0, 0], ["N", "8c", 0.3412, 0.3412, 0.3412], ["O", "24d", 0.0273, 0.7296, 0.7806]], "relaxed_in": "r²SCAN", "starting_structure": "a measured one from the Crystallography Open Database"}, "values": {"net_doping_per_cm3": [1e+18, 1e+19, 1e+20, 1e+21], "seebeck_coefficient_microvolt_per_K": {"300 K": [-822, -623, -424, -223], "600 K": [-852, -654, -455, -254], "900 K": [-877, -678, -480, -280]}, "seebeck_coefficient_with_scattering_by_density_of_states_microvolt_per_K": {"300 K": [-820, -622, -424, -226], "600 K": [-871, -673, -474, -276], "900 K": [-910, -712, -514, -316]}, "conductivity_over_relaxation_time_1e18_per_ohm_m_s": {"300 K": [0.0013, 0.013, 0.13, 1.2], "600 K": [0.00078, 0.0078, 0.078, 0.74], "900 K": [0.00057, 0.0057, 0.056, 0.54]}, "fermi_level_above_the_conduction_band_bottom_eV": {"300 K": [-0.21, -0.15, -0.09, -0.02], "600 K": [-0.45, -0.33, -0.21, -0.09], "900 K": [-0.71, -0.53, -0.35, -0.17]}, "conductivity_mass_in_electron_masses": {"300 K": [22, 22, 22, 23], "600 K": [36, 36, 36, 38], "900 K": [50, 50, 50, 52]}, "seebeck_mass_in_electron_masses": {"300 K": [13, 13, 13, 12], "600 K": [8.0, 8.0, 8.0, 7.6], "900 K": [6.5, 6.5, 6.5, 6.2]}, "highest_power_factor_over_relaxation_time_1e10_W_per_m_K2_s": {"300 K": 6.1, "600 K": 4.8, "900 K": 4.3}, "doping_at_that_power_factor_per_cm3": {"300 K": 1e+21, "600 K": 1e+21, "900 K": 1e+21}, "seebeck_coefficient_at_that_power_factor_microvolt_per_K": {"300 K": -223, "600 K": -254, "900 K": -280}, "gap_of_these_bands_eV": 4.39}, "ground_state": {"method": "r²SCAN", "program": "dft", "energy_above_hull_meV_per_atom": 0, "magnetic_order": "none"}, "notes_on_the_results": {"notes": ["The electrons are so heavy that they may hop rather than move in bands, which the calculation assumes.", "The bands have a gap of 4.39 eV, against a gap of 4.40 eV without spin–orbit coupling.", "Within 0.3 eV of their bottom, the conduction bands have minima at Γ (one valley, shared by 3 bands), at M (3 valleys, 0.09 eV higher), at R (one valley, shared by 3 bands, 0.16 eV higher), at X (3 valleys, 0.18 eV higher) and further off at other points. Valleys with a barrier of under 15 meV between them count as one.", "The highest power factor is sought among the dopings of 10¹⁷ to 10²¹ per cm³ that give the coefficient the carriers' own sign, and leave the Fermi level within 0.5 eV of the gap. At 300, 600 and 900 K it is still rising at one of those limits."]}, "run_times": {"this_property": ["r²SCAN+SOC single point with band energies (36 atoms, 3×3×3 k-mesh, bands at 11 k-points): 40 s on 4 vCPUs (Intel Xeon 6975P-C).", "r²SCAN+SOC single point with band energies (36 atoms, 3×3×3 k-mesh, bands at 20 k-points): 35 s on 16 vCPUs (AMD EPYC).", "BoltzTraP2, band interpolation and Boltzmann transport (36 atoms, 24 bands, 11 irreducible k-points): 5 s on 4 vCPUs (AMD EPYC).", "BoltzTraP2, band interpolation and search for valleys (36 atoms, 24 bands, 11 irreducible k-points): 4 s on 4 vCPUs (Intel Xeon).", "Together these used 13 vCPU-minutes."]}}